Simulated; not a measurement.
{"formula": "La2GeTe", "space_group": "R3m", "property": "refractive index and optical absorption", "method": {"name": "r²SCAN with spin–orbit coupling, by independent particles, with the shift that would give HSE06's gap without the coupling, and without excitons, local fields or phonons", "program": "dft", "known_error": "In our tests it missed 15 measured gaps of compounds of Tl, Pb or Bi by 0.4 eV on average, mostly too low, and eight refractive indices were 4% too high."}, "notes": ["Each transition is smeared by 0.1 eV, which limits how well an onset is placed."], "caution": "The crystal's structure or ground state is in some doubt; see the notes after the results.", "structure": {"cell": {"a": 4.426, "c": 23.255}, "sites": [["La", "3a", 0, 0, 0], ["La", "3a", 0, 0, 0.1876], ["Ge", "3a", 0, 0, 0.593], ["Te", "3a", 0, 0, 0.7618]], "relaxed_in": "r²SCAN+rVV10", "starting_structure": "a calculated one from the Alexandria database"}, "values": {"refractive_index_at_long_wavelengths": 4.78, "electronic_permittivity": 22.8, "refractive_index_at_589_nm": 3.52, "refractive_index_at_589_nm_by_polarisation": {"across c": 3.65, "along c": 3.36}, "birefringence_at_long_wavelengths": 0.724, "birefringence_at_589_nm": 0.294, "abbe_number": null, "onset_of_direct_absorption_at_1_per_μm_eV": 0.25, "onset_above_band_gap_eV": 0.0, "onset_of_direct_absorption_at_10_per_μm_eV": 0.91, "direct_absorption_at_589_nm_per_μm": 25, "efficiency_of_an_ideal_solar_cell_0.5_μm_thick_by_direct_absorption_percent": 3.0}, "ground_state": {"method": "r²SCAN+rVV10", "program": "dft", "energy_above_hull_meV_per_atom": 70, "magnetic_order": "none"}, "notes_on_the_results": {"notes": ["Every transition is moved up by 0.08 eV, which without the coupling would make the least direct gap 0.26 eV, as in HSE06. The coupling narrows r²SCAN's least direct gap by 0.02 eV, to 0.16 eV, which the shift makes 0.25 eV. It narrows r²SCAN's band gap by 0.02 eV, and the same change turns the 0.26 eV in HSE06 into 0.25 eV.", "Some polarisation reaches 1 per μm at 0.25 eV, and at 0.49 eV all of them do, a spread of 0.24 eV. By axis, it is first reached at 0.25 eV across c and 0.49 eV along c.", "Up to 7 eV, the mean ε₂, smoothed by 0.1 eV, has peaks of 12 at 1.3 eV, 11 at 2.8 eV and 9.4 at 4.1 eV.", "Light of 589 nm lies above the direct gap, so the index there is the real part of a complex one, which we haven't tested and which can change fast with the wavelength. The mean index doesn't rise from 656 nm to 486, where it is 3.24 and 3.18, so it has no Abbe number.", "Sunlight (AM1.5G) offers 69.0 mA/cm² above the band gap of 0.25 eV, of which a film 500 nm thick on a mirror, with no reflection at its front, absorbs 68.9. With only the radiative loss of a perfect absorber with that gap, a film's efficiency would be 3.0%.", "Without the coupling, by the same functional and shift, absorption would reach 1 per μm at 0.26 eV, which is at its band gap of 0.26 eV; the spread between polarisations would be 0.26 eV; at 589 nm the absorption would be 25 per μm and the index 3.52; a film's efficiency would be 3.5%.", "The coupling could be strong enough here to have inverted the bands, which this crystal's symmetry wouldn't show. If it has, this isn't an ordinary insulator's spectrum. r²SCAN misplaces the f levels of La, so the transitions from or to them are unreliable.", "The onsets share the error of HSE06's gap. In our tests on 27 semiconductors to which it gave under 1 eV, HSE06 missed the measured gap by 0.2 eV on average.", "The remaining notes are on the crystal's structure and ground state.", "The crystal lies 70 meV per atom above another structure of this formula, one from Alexandria in space group R-3m.", "In r²SCAN+rVV10, a gap as narrow as this crystal's is often half the real one, or less."]}, "run_times": {"this_property": ["r²SCAN single point, 2 runs (4 atoms): 8 s (75 k-points) and 20 s (338 k-points) on 4 vCPUs (Intel Xeon).", "r²SCAN single point with band energies, 2 runs (4 atoms, 196 k-points): 9 s (bands at 5 k-points) and 28 s (bands at 99 k-points) on 4 vCPUs (Intel Xeon).", "HSE06 single point with band energies, 2 runs (4 atoms, 108 k-points): 23 s (bands at 2 k-points) and 30 s (bands at 5 k-points) on 16 vCPUs (Intel Xeon).", "r²SCAN+SOC single point with band energies (4 atoms, 108 k-points, with a search for the band edges over many further k-points): 5 s on 16 vCPUs (Intel Xeon).", "r²SCAN+SOC ground state and band symmetries (4 atoms, 6×6×6 k-mesh): 29 s on 16 vCPUs (Intel Xeon).", "r²SCAN+SOC single point with independent-particle optics (4 atoms, 256 k-points, 16,384-point k-mesh for the optics, 148 bands): 9.8 min on 16 vCPUs (Intel Xeon).", "r²SCAN single point with independent-particle optics (4 atoms, 256 k-points, 16,384-point k-mesh for the optics, 74 bands): 2.8 min on 16 vCPUs (Intel Xeon).", "r²SCAN single point with independent-particle optics (4 atoms, 256 k-points, 74 bands, k·p interpolation between the k-points): 41 s on 4 vCPUs (Intel Xeon).", "Together these used 3.9 vCPU-hours."]}}